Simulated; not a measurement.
{"formula": "SrAmO4", "space_group": "Pbcm", "property": "Bader charges", "method": {"name": "r²SCAN, with Bader's analysis of the density", "program": "our DFT code", "known_error": "In our tests on over 100 crystals, our DFT code's and VASP's mean charges of an element differed by 0.01 e in the median, and by about 0.3 e at most, in perchlorates, where our DFT code's match a calculation with all the electrons."}, "notes": ["Sites are numbered by element in the order of the structure's list, and are given only where an element's atoms differ by 0.05 e or more.", "A Bader charge is not an oxidation state: in a salt it's usually smaller, and in an alloy it also counts how the atoms share the space.", "Our own script averages the atoms' charges, and gives any maximum of the density on a bond between two like atoms of a non-metal or metalloid to those atoms.", "The values leave out spin–orbit coupling.", "The remaining notes are on the crystal's structure and ground state.", "Nearly all the compounds of Am from which the hull is built are copies of like elements' compounds, so a missing competing phase is likelier than usual.", "A partly filled 5f shell has several states in r²SCAN, and a calculation can end in one that is up to 0.1 eV per atom above the lowest, with another gap and another ranking of the magnetic orders. In our tests against measurement, r²SCAN bound trivalent americium too weakly, by about 0.8 eV for each Am atom, and tetravalent by 0.4. So it can make americium divalent where it really isn't.", "r²SCAN puts the filled 5f levels of americium too high and the empty ones too low, so the real gap may be much wider than r²SCAN's, as it was by 1.5 to 2 eV in our tests of three dioxides.", "r²SCAN can choose the wrong magnetic order, or give one to a crystal that really has none."], "caution": "The crystal's structure or ground state is in some doubt; see the notes after the results.", "structure": {"cell": {"a": 5.375, "b": 8.003, "c": 8.103}, "sites": [["Sr", "4d", 0.4661, 0.2019, 0.25], ["Am", "4a", 0, 0, 0], ["O", "4c", 0.172, 0.25, 0], ["O", "4d", 0.1369, 0.5432, 0.25], ["O", "8e", 0.3018, 0.5766, 0.579]], "relaxed_in": "r²SCAN", "starting_structure": "a guess, made by putting other elements into another crystal's structure, with its cell estimated from like compounds, by learned potentials and a fit to DFT's volumes"}, "values": {"mean_charges_e": {"Sr": 1.67, "Am": 2.55, "O": -1.05}, "charges_of_unlike_sites_e": {"O1": -1.17, "O2": -1.16, "O3": -0.94}, "mean_basin_volumes_Å3": {"Sr": 16.7, "Am": 13.8, "O": 14.2}}, "ground_state": {"method": "r²SCAN", "program": "our DFT code", "energy_above_hull_meV_per_atom": 26, "magnetic_order": "ferromagnetic"}, "notes_on_the_results": {"notes": ["The remaining notes are on the crystal's structure and ground state.", "The ground state's moments on americium are the spins alone, without the orbital moments that spin–orbit coupling brings. The real moments on americium, and their order, may be quite different, or they may vanish."]}, "run_times": {"this_property": ["Our DFT code, r²SCAN single point with Bader charges (24 atoms, 128 k-points, spin-polarised): 74 s on 16 vCPUs (Intel Xeon)."]}}